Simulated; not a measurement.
{"formula": "SiO2", "space_group": "C2/c", "property": "orbital make-up of the electronic states", "method": {"name": "r²SCAN, with Löwdin's projections of the states", "program": "our DFT code", "known_error": "In our tests on 61 crystals, our DFT code and VASP agreed within 0.05 eV on a centre and 1 point on a share nine times in ten, but another choice of orbitals often changes a share by 10 to 60% of itself, and typically moves a centre by 0.1 eV, or by 0.3 for an early metal's d and 0.7 for a metal's p."}, "notes": ["Our DFT code projects the states on free atoms' orbitals, made orthogonal by Löwdin's method, and our own script averages over energy, so counts and shares are approximate.", "A shell's centre is the mean energy of the middle 80% of its filled states, over all its element's atoms, and its marks are the means around their 10% and 90% points. Its count includes its share of the bonds, so a formally empty shell has one too.", "What a shell has below the lowest energy that is counted, as in the 2s bands of N, O and F, is left out, so its count can be short.", "Energies are from the valence-band top, and states are counted down to −12 eV. A shell may have gaps between its marks, so its centre is a mean and needn't be a level. Weight in a distant band can pull a mark far out, and the centre too.", "The shares of the highest filled and the lowest empty state are means over any states that are degenerate with them. Those within 0.3 eV can differ, since a flatter band nearby can outweigh that state.", "The remaining notes are on the crystal's structure and ground state.", "A real form can lie above another if it is made at high pressure or temperature. DFT can also misrank two forms, as r²SCAN puts rutile above anatase, and hcp Co above bcc.", "The gap in r²SCAN is typically 20 to 30% too narrow, by our tests."], "caution": "Some of these results are doubtful; see the notes after them.", "values": {"filled_shells": {"Si 3p": {"electrons_per_atom": 0.9, "centre_eV": -4.64, "lower_mark_eV": -6.9, "upper_mark_eV": -1.9}, "O 2p": {"electrons_per_atom": 5.2, "centre_eV": -2.76, "lower_mark_eV": -6.8, "upper_mark_eV": -0.5}}, "shares_within_0.3_eV_of_the_valence_band_top_percent": {"O 2p": 98, "Si 3p": 1, "the rest": 1}, "shares_within_0.3_eV_of_the_conduction_band_bottom_percent": {"Si 3p": 6, "O 2p": 2, "the rest": 92}, "shares_of_the_highest_filled_state_percent": {"O 2p": 99, "the rest": 1}, "shares_of_the_lowest_empty_state_percent": {"O 2p": 2, "the rest": 98}}, "structure": {"cell": {"a": 13.871, "b": 4.958, "c": 17.311, "beta": 106.3}, "sites": [["Si", "8f", 0.0203, 0.086, 0.0922], ["Si", "8f", 0.0572, 0.4323, 0.8391], ["Si", "8f", 0.2407, 0.2089, 0.1956], ["O", "4a", 0, 0, 0], ["O", "4e", 0, 0.4567, 0.25], ["O", "8f", 0.0005, 0.1658, 0.6446], ["O", "8f", 0.0537, 0.3337, 0.4031], ["O", "8f", 0.1351, 0.1811, 0.1277], ["O", "8f", 0.1724, 0.3631, 0.846], ["O", "8f", 0.2456, 0.0155, 0.2717]], "relaxed_in": "r²SCAN", "starting_structure": "a measured one from the Crystallography Open Database"}, "ground_state": {"method": "r²SCAN", "program": "our DFT code", "energy_above_hull_meV_per_atom": 12, "magnetic_order": "none"}, "notes_on_the_results": {"notes": ["The rest of the states lies in shells that aren't named, such as most elements' outer s, or in no orbital, as between the atoms. At the conduction-band bottom it is so large that the named shells are a poor description.", "The remaining notes are on the crystal's structure and ground state.", "The crystal's relaxation began in space group P2_1/c with 72 atoms in the primitive cell, and ended within 0.03 Å of the higher symmetry of space group C2/c.", "The crystal lies 12 meV per atom above another structure of this formula, a measured one (COD 9005017) in space group P3_221."]}, "run_times": {"this_property": ["Our DFT code, r²SCAN single point with density of states (36 atoms, 6×6×6 k-mesh, 12×12×12 k-mesh for the density of states): 3.9 min on 16 vCPUs (AMD EPYC)."]}}